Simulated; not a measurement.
{"material": "amorphous SiO₂/largely crystalline HfO₂ with an oxide layer of Ti, at 10.9×10¹⁴ cations/cm²", "family": "thinner and thicker dipole layers between amorphous silica and largely crystalline hafnia", "design": {"dopant": "Ti", "codopant": null, "share": 50, "cations": 12}, "added_cations_1e14_per_cm2": {"Ti": 10.88}, "method": "Learned potentials made this structure. NEP89 quenched the two films, and PET-MAD relaxed them, and then, with every mass set to 25 u, melted the middle of the stack at 5000 K, held it at 3200 K for 4.5 ps, cooled it to 1400 K in 9 ps and then to 100 K, and relaxed it. r²SCAN at 500 eV (PAW, Γ point, dipole correction) then relaxed it for up to 12 steps, towards 0.12 eV/Å. Atoms tagged 0 stayed where the potentials put them, and those tagged 2 moved as one body. The undoped stacks' and crystalline oxides' values were calculated beforehand in the DFT code, with the same PAW files. A threshold shift is the vacuum step of a blank, which is the same stack with a layer of HfO₂, less this stack's. The blank's layer has as many cations as this one. What HSE06 adds to the blank is taken from a blank with eight. No cell was tested for whether bonds still join the silica to the hafnia.", "check_against_measurements": "At this dose the method failed its check. With La, Al and Y, mean shifts from the blank were 0.37 V off, where predicting no shift gives 0.29, though the three came out in the measured order. From the stack with no layer, which wasn't the check's zero, they were 0.20 V off. The measured values were interpolated or scaled from other doses, and the other elements and quantities are unchecked at this one. Measured with Ti alone, in other stacks: about +0.25 V for 1 nm of its oxide (Maeng et al., Applied Physics Letters 96, 082905, 2010).", "limits": "There is no silicon channel, gate metal or fixed charge, and the layer was put at the interface by hand. The potentials have no explicit long-range electrostatics. PET-MAD's energies favour large dipoles more than r²SCAN's do, so it probably exaggerates differences between layers. The slab's free faces can set its gap. The melt's height is fixed by an assumed volume for each oxide, which the added thickness mostly repeats.", "note": "This is one small glass. Its step scatters from glass to glass by 0.6 to 1.2 V, depending on the layer, so only the mean of many is a prediction. A state's shares are as the DFT code divides it among the atoms, and another division would give other shares.", "zero_of_the_shifts": "The blank only adds HfO₂ to HfO₂, which should shift nothing, yet its vacuum step lies 0.41 ± 0.05 V from that of the stack with no layer, for an unknown cause. So the zero of these shifts is unsure by about that much, and those from the blank were mostly more negative than the measured ones. This layer's mean shift is negative from the blank and positive from the stack with no layer, so the calculation doesn't show which way it moves a threshold.", "threshold_shift_of_all_cells_V": {"mean": -0.198, "standard_error": 0.073, "cells": 126, "mean_from_the_stack_with_no_layer": 0.211}, "r2SCAN": {"vacuum_step_hafnia_less_silica_eV": -3.596, "slab_gap_eV": 2.165, "highest_filled_state_shares": {"O": 0.95, "Si": 0.04, "Hf": 0.0, "Ti": 0.01}, "lowest_empty_state_shares": {"O": 0.42, "Si": 0.0, "Hf": 0.58, "Ti": 0.0}, "threshold_shift_V": 1.923, "largest_force_left_eV_per_angstrom": 0.099, "dopants": {"Ti": {"effective_coordination_number": 4.12, "oxygen_bond_angstrom": 1.847, "share_of_its_oxygens_on_Si": 0.51, "share_of_its_oxygens_on_Hf": 0.34}}, "Si_O_Si_bridges": 38, "oxygens_on_one_Si": 20, "O_O_bonds": 0}, "structure_from_the_learned_potentials": {"cell_angstrom": [10.5, 10.5, 30.0], "elements": "O O O O O Si Si O Si Si Si Si O O O O O O Si O O O Si O Si Si O Si Si O O O O O O Si O O O O Si O O O O Si Si Si O O O Si Si Si O O O O O O O Si O O O Si O O Si Si O O Hf O O O Hf Hf O O O O Hf O O Hf O O Hf O Hf O O O Hf O O O O O Hf Hf O O O O O O O Hf O O O O O O O Hf Hf Hf Hf O O O O O Hf O O Hf Hf O O Hf Hf O O Hf Hf O Hf Hf O O Ti Ti Ti O O O O O Ti O O O O Ti Ti O O O O Ti O Ti Ti O O Ti Ti O O O O Ti O O O O", "tags": "000111011101001011000011101100111010001100010100101011000010011110001111122112112121112111222211122221122222211211121122211122222212112112111221111111111111111111111111111111111111", "positions_angstrom": [[0.65, 7.372, 8.571], [7.923, 1.244, 8.8], [8.606, 9.774, 5.787], [1.196, 9.673, 15.7], [3.517, 1.508, 10.622], [7.561, 8.053, 11.025], [7.054, 9.508, 6.229], [6.203, 7.124, 10.947], [7.691, 4.873, 8.912], [5.855, 5.539, 11.108], [3.577, 5.791, 7.162], [6.11, 9.59, 13.143], [9.646, 9.429, 8.094], [1.666, 3.479, 5.235], [9.652, 0.239, 10.562], [0.365, 2.667, 7.333], [8.475, 1.451, 15.508], [2.739, 7.4, 10.383], [6.63, 6.561, 6.965], [2.725, 1.775, 6.856], [2.504, 6.864, 6.562], [7.392, 6.573, 8.409], [1.551, 10.281, 14.226], [6.026, 2.337, 11.239], [7.56, 0.138, 15.705], [6.426, 0.661, 8.537], [5.55, 0.252, 9.788], [10.197, 6.436, 11.543], [10.016, 9.482, 6.526], [9.395, 3.806, 5.462], [8.634, 4.353, 10.114], [2.074, 9.847, 11.009], [2.573, 9.293, 13.537], [0.58, 0.2, 6.343], [8.678, 2.324, 12.212], [1.262, 1.297, 7.346], [8.175, 3.65, 7.775], [7.003, 2.709, 5.536], [8.778, 6.998, 10.988], [4.366, 5.197, 11.612], [0.353, 3.848, 6.186], [1.536, 0.612, 8.774], [5.041, 6.431, 7.253], [0.212, 0.101, 13.39], [3.737, 4.37, 6.416], [3.552, 5.322, 13.035], [5.783, 1.675, 5.845], [3.136, 2.977, 5.851], [0.226, 2.639, 13.879], [4.432, 2.27, 5.118], [8.62, 7.46, 19.454], [7.929, 3.869, 6.188], [1.803, 6.449, 9.512], [2.068, 0.788, 10.346], [6.676, 9.743, 7.802], [6.801, 7.912, 6.06], [5.627, 1.62, 7.479], [6.175, 0.134, 5.403], [7.815, 9.116, 9.857], [0.434, 5.36, 6.803], [0.163, 8.031, 6.11], [8.816, 10.253, 9.275], [1.097, 1.839, 11.185], [6.214, 4.707, 9.696], [5.346, 8.222, 13.572], [0.928, 6.899, 7.016], [2.892, 5.455, 8.593], [7.207, 5.324, 6.078], [5.017, 1.094, 11.051], [1.772, 2.978, 14.199], [0.716, 5.684, 10.496], [2.729, 3.887, 13.295], [10.354, 1.209, 19.294], [1.553, 0.193, 22.869], [10.298, 8.298, 24.88], [6.81, 2.858, 17.592], [6.427, 6.671, 19.347], [3.301, 1.609, 23.353], [9.963, 4.847, 20.517], [3.584, 0.864, 21.286], [6.802, 0.24, 24.824], [3.306, 8.593, 21.35], [10.299, 6.858, 23.356], [4.728, 2.82, 15.974], [1.682, 0.255, 19.597], [8.481, 3.505, 20.965], [5.049, 7.972, 23.066], [0.095, 6.852, 15.066], [1.394, 9.129, 20.895], [9.105, 10.337, 18.372], [5.05, 9.446, 24.454], [8.561, 5.444, 22.87], [3.3, 0.24, 24.826], [8.547, 7.97, 23.068], [3.186, 1.755, 19.554], [5.175, 7.82, 16.218], [8.51, 2.174, 19.493], [6.796, 8.298, 24.882], [5.05, 2.724, 23.062], [6.801, 5.489, 24.825], [5.05, 4.195, 24.453], [1.294, 3.989, 21.096], [10.372, 7.584, 21.304], [10.303, 5.489, 24.83], [3.3, 5.491, 24.827], [3.301, 8.3, 24.88], [8.561, 0.192, 22.87], [1.552, 5.443, 22.87], [10.302, 0.238, 24.827], [0.037, 6.542, 19.38], [10.329, 2.334, 21.288], [8.55, 2.721, 23.067], [1.888, 5.638, 20.155], [4.658, 8.036, 18.977], [4.796, 0.263, 19.107], [1.549, 7.971, 23.069], [2.493, 7.165, 16.954], [3.164, 6.476, 18.78], [3.298, 6.86, 23.355], [6.798, 6.86, 23.356], [1.55, 9.445, 24.455], [6.928, 10.115, 20.482], [6.684, 2.443, 21.31], [3.264, 3.384, 21.106], [5.055, 0.197, 22.869], [10.302, 3.048, 24.877], [8.55, 9.444, 24.455], [6.798, 3.05, 24.879], [1.553, 2.721, 23.066], [1.552, 4.194, 24.454], [8.433, 8.835, 20.996], [3.302, 3.049, 24.879], [6.662, 0.194, 17.13], [5.222, 4.011, 21.012], [6.799, 1.611, 23.354], [1.603, 7.904, 19.343], [1.394, 2.881, 19.378], [8.553, 4.195, 24.454], [4.844, 9.763, 20.893], [10.02, 10.1, 20.717], [6.69, 1.371, 18.878], [10.301, 1.608, 23.353], [5.051, 5.445, 22.868], [5.031, 2.848, 19.258], [7.552, 3.383, 11.332], [5.731, 6.9, 14.723], [2.172, 8.224, 11.984], [5.934, 5.504, 17.698], [4.673, 5.73, 20.086], [7.408, 9.029, 12.336], [2.771, 1.868, 17.53], [10.238, 7.749, 17.551], [1.053, 7.88, 16.204], [6.874, 4.836, 12.198], [2.374, 1.363, 14.486], [7.536, 6.561, 14.678], [6.755, 7.51, 21.268], [8.682, 8.781, 17.625], [3.632, 1.409, 16.04], [3.277, 4.55, 17.917], [10.492, 2.284, 17.338], [6.916, 8.272, 18.019], [1.599, 3.619, 15.685], [10.146, 1.222, 12.031], [9.79, 5.486, 12.808], [1.57, 3.756, 17.54], [5.241, 9.096, 17.43], [9.128, 4.301, 15.514], [0.43, 7.805, 12.029], [9.809, 2.669, 15.635], [5.306, 3.828, 17.478], [8.454, 9.288, 15.894], [5.123, 0.071, 12.318], [0.563, 5.157, 17.931], [6.57, 10.436, 14.455], [9.213, 5.83, 14.492], [4.663, 5.511, 14.244], [4.186, 10.28, 16.423], [7.066, 4.841, 20.331], [2.629, 6.608, 12.973]]}, "structure_after_r2SCAN": {"cell_angstrom": [10.5, 10.5, 30.0], "elements": "O O O O O Si Si O Si Si Si Si O O O O O O Si O O O Si O Si Si O Si Si O O O O O O Si O O O O Si O O O O Si Si Si O O O Si Si Si O O O O O O O Si O O O Si O O Si Si O O Hf O O O Hf Hf O O O O Hf O O Hf O O Hf O Hf O O O Hf O O O O O Hf Hf O O O O O O O Hf O O O O O O O Hf Hf Hf Hf O O O O O Hf O O Hf Hf O O Hf Hf O O Hf Hf O Hf Hf O O Ti Ti Ti O O O O O Ti O O O O Ti Ti O O O O Ti O Ti Ti O O Ti Ti O O O O Ti O O O O", "tags": "000111011101001011000011101100111010001100010100101011000010011110001111122112112121112111222211122221122222211211121122211122222212112112111221111111111111111111111111111111111111", "positions_angstrom": [[0.65, 7.372, 8.571], [7.923, 1.244, 8.8], [8.606, 9.774, 5.787], [1.287, 9.871, 15.707], [3.542, 1.572, 10.598], [7.599, 8.106, 11.014], [7.054, 9.508, 6.229], [6.252, 7.173, 10.955], [7.703, 4.883, 8.89], [5.914, 5.589, 11.098], [3.577, 5.791, 7.162], [6.173, 9.697, 13.112], [9.646, 9.429, 8.094], [1.666, 3.479, 5.235], [9.688, 0.257, 10.53], [0.365, 2.667, 7.333], [8.578, 1.632, 15.448], [2.739, 7.45, 10.36], [6.63, 6.561, 6.965], [2.725, 1.775, 6.856], [2.504, 6.864, 6.562], [7.392, 6.573, 8.409], [1.611, 10.412, 14.189], [6.061, 2.394, 11.205], [7.688, 0.306, 15.62], [6.426, 0.661, 8.537], [5.562, 0.267, 9.801], [10.243, 6.512, 11.535], [10.016, 9.482, 6.526], [9.395, 3.806, 5.462], [8.659, 4.393, 10.1], [2.103, 9.933, 11.037], [2.597, 9.354, 13.556], [0.58, 0.2, 6.343], [8.731, 2.381, 12.219], [1.262, 1.297, 7.346], [8.175, 3.65, 7.775], [7.003, 2.709, 5.536], [8.818, 7.055, 10.994], [4.421, 5.297, 11.604], [0.353, 3.848, 6.186], [1.536, 0.612, 8.774], [5.041, 6.431, 7.253], [0.26, 0.234, 13.39], [3.737, 4.37, 6.416], [3.626, 5.437, 13.018], [5.783, 1.675, 5.845], [3.136, 2.977, 5.851], [0.3, 2.813, 13.874], [4.432, 2.27, 5.118], [8.782, 7.637, 19.381], [7.929, 3.869, 6.188], [1.818, 6.464, 9.499], [2.093, 0.853, 10.321], [6.676, 9.743, 7.802], [6.801, 7.912, 6.06], [5.627, 1.62, 7.479], [6.175, 0.134, 5.403], [7.829, 9.157, 9.846], [0.434, 5.36, 6.803], [0.163, 8.031, 6.11], [8.826, 10.281, 9.249], [1.12, 1.921, 11.139], [6.241, 4.732, 9.705], [5.398, 8.345, 13.582], [0.928, 6.899, 7.016], [2.892, 5.455, 8.593], [7.207, 5.324, 6.078], [5.042, 1.16, 11.029], [1.863, 3.098, 14.136], [0.749, 5.717, 10.518], [2.835, 3.982, 13.241], [10.516, 1.405, 19.211], [1.728, 0.455, 22.79], [10.472, 8.561, 24.8], [6.952, 3.054, 17.51], [6.584, 6.861, 19.266], [3.475, 1.872, 23.273], [10.133, 5.056, 20.444], [3.751, 1.076, 21.21], [6.976, 0.502, 24.745], [3.479, 8.804, 21.304], [10.473, 7.12, 23.276], [4.862, 2.991, 15.896], [1.848, 0.464, 19.532], [8.651, 3.712, 20.866], [5.223, 8.235, 22.986], [0.167, 7.028, 15.025], [1.569, 9.334, 20.804], [9.245, 10.524, 18.324], [5.224, 9.708, 24.375], [8.735, 5.707, 22.791], [3.474, 0.503, 24.746], [8.721, 8.233, 22.989], [3.355, 1.958, 19.473], [5.277, 7.983, 16.209], [8.673, 2.377, 19.405], [6.97, 8.561, 24.803], [5.224, 2.986, 22.983], [6.976, 5.751, 24.745], [5.224, 4.458, 24.374], [1.469, 4.213, 21.003], [10.538, 7.79, 21.23], [10.477, 5.752, 24.75], [3.474, 5.753, 24.748], [3.475, 8.563, 24.801], [8.735, 0.455, 22.791], [1.726, 5.705, 22.791], [10.476, 0.501, 24.748], [0.204, 6.741, 19.281], [10.491, 2.55, 21.219], [8.725, 2.984, 22.988], [2.06, 5.848, 20.071], [4.809, 8.235, 18.928], [4.964, 0.469, 19.032], [1.724, 8.233, 22.99], [2.619, 7.33, 16.881], [3.328, 6.676, 18.678], [3.473, 7.123, 23.275], [6.972, 7.122, 23.276], [1.725, 9.708, 24.376], [7.086, 10.316, 20.44], [6.865, 2.672, 21.254], [3.434, 3.593, 21.033], [5.229, 0.459, 22.79], [10.476, 3.311, 24.798], [8.725, 9.707, 24.375], [6.973, 3.312, 24.799], [1.727, 2.984, 22.986], [1.727, 4.457, 24.375], [8.612, 9.022, 20.896], [3.477, 3.311, 24.8], [6.819, 0.38, 17.053], [5.384, 4.226, 20.917], [6.974, 1.874, 23.275], [1.781, 8.11, 19.273], [1.556, 3.073, 19.311], [8.728, 4.457, 24.375], [5.017, 9.978, 20.82], [10.192, 10.297, 20.66], [6.861, 1.562, 18.774], [10.476, 1.87, 23.274], [5.226, 5.708, 22.789], [5.204, 3.045, 19.183], [7.595, 3.429, 11.323], [5.796, 7.024, 14.709], [2.216, 8.292, 11.954], [6.059, 5.699, 17.625], [4.835, 5.936, 20.019], [7.454, 9.105, 12.316], [2.92, 2.052, 17.458], [10.399, 7.948, 17.499], [1.187, 8.054, 16.103], [6.922, 4.884, 12.198], [2.448, 1.492, 14.42], [7.604, 6.713, 14.682], [6.927, 7.71, 21.198], [8.837, 8.97, 17.545], [3.75, 1.589, 15.946], [3.43, 4.717, 17.863], [10.655, 2.459, 17.285], [7.069, 8.47, 17.962], [1.774, 3.77, 15.62], [10.166, 1.268, 11.954], [9.845, 5.576, 12.824], [1.721, 3.92, 17.462], [5.384, 9.283, 17.366], [9.251, 4.479, 15.546], [0.471, 7.884, 12.022], [9.915, 2.838, 15.588], [5.432, 4.011, 17.382], [8.613, 9.477, 15.82], [5.154, 0.172, 12.328], [0.713, 5.331, 17.867], [6.68, 10.565, 14.398], [9.282, 5.985, 14.482], [4.73, 5.632, 14.242], [4.347, 10.486, 16.354], [7.235, 5.044, 20.233], [2.674, 6.697, 12.989]]}, "run_times": ["melt and quench of 2 cells with the learned potential PET-MAD, 64 runs (180 atoms): 2,387 to 5,662 s each on 4 vCPUs (AMD EPYC, Intel Xeon).", "r²SCAN relaxation, 128 runs (180 atoms): 97 to 650 s each on 16 vCPUs (AMD EPYC, Intel Xeon).", "HSE06 single point, 4 runs (180 atoms): 464 to 600 s each on 16 vCPUs (AMD EPYC)."]}